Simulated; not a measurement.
{"title": "Dissociative adsorption, on bare Ru(0001): AlMe₂(OiPr) monomer dissociates at its bond to Me", "sort": "dissociative adsorption", "process": "Steps of this sort occur in chemical vapour and atomic layer deposition. These molecules and this surface are one of many combinations that were calculated for comparison, and need not be a working process.", "equation": "AlMe₂(OiPr) → AlMe(OiPr)* + Me*", "notation": "A star marks what is bound to the surface. Me is methyl and OiPr is isopropoxo. AlMe₂(OiPr) arrives as a monomer. Such compounds can form dimers or chains, and the energies leave out what it takes to part those.", "surface": "bare Ru(0001)", "molecules": ["AlMe₂(OiPr), isopropoxodimethylaluminium (DMAI)"], "series": [{"series": "on several surfaces: AlMe₂(OiPr) monomer dissociates at its bond to Me", "what_changes": "the surface", "here": "bare Ru(0001)"}, {"series": "on bare Ru(0001): a precursor of Al dissociates at its bond to Me", "what_changes": "the rest of the precursor", "here": "AlMe₂(OiPr) monomer"}], "method": {"slab": "The slab was cut from the bulk crystal, with 4 atomic layers. The lowest 2 are held at the bulk's places. The cell has r²SCAN+rVV10's own lattice constants. For this record DFT relaxed all but the 32 held atoms of the slab's 64 (Ru₆₄), in a periodic cell of 10.79 by 10.79 Å at 120° (1.01 nm²) that is 25 Å high.", "dft": "Plane-wave PAW DFT in our DFT code, with a cutoff of 540 eV (around which the plane waves fade out), a 3×3 mesh of k-points shifted from Γ by 0.5 and 0.5 of a step, Gaussian smearing of 0.2 eV and a dipole correction. Each gas is one molecule in a box, at the same cutoff. Structures were converged on r²SCAN+rVV10's own forces, to 0.03 eV/Å unless a doubt says otherwise, by our optimiser, in which a learned potential only chooses the next point. Each energy is then a single point with a search for lower electronic states, magnetic ones included. The values in rev-vdW-DF2 and RPBE are such single points on r²SCAN+rVV10's structures, and not those methods' own minima or saddles. RPBE has no dispersion term, so can put a state that dispersion binds, as it does a large adsorbed molecule, far too high.", "search": "Paths were searched with the potential PET-MAD (PET-MAD-S 1.6, learned from r²SCAN without spin), with D3(BJ) added. From 6 choices of reacting atoms it relaxed 224 poses with the bonds half made, tried to climb from 32 of them to saddles, and drove the bonds from 20 other starts, and found 19 paths, repeats included. The choices were of these sorts: over one Ru atom; with the molecule's Al brought to a Ru atom bonded to nine Ru, and its C to a Ru atom bonded to nine Ru. A second learned potential made 159 further searches for saddles and relaxed 200 poses of the adsorbed gas. The path that is given began as the second potential's proposal. One of the lowest paths was then tried in DFT. A lower path, or another reaction altogether, may exist. Any barrier between the gas and the path's start wasn't searched for in DFT."}, "known_errors": ["This sort of step missed our check against measurements. Against 10 barriers from the gas to the dissociation of H₂, CH₄ and NH₃ on elemental metals, derived from experiments, r²SCAN+rVV10 was off by 0.34 eV on average (55% of their mean size), and too low in 9. Of 24 differences over 0.3 eV between those cases, r²SCAN+rVV10 had the right sign in 24, and was off by 0.26 eV (35%) on average. Most of the references are for a rigid face, where ours relaxes. That of H₂ on Ru is on the way in from the gas, where ours is a later saddle. No precursor was checked.", "In 97 random steps of this kind, searched with one potential, a second search with twice the tries found a path more than 0.1 eV lower, or one with no barrier, in 16, where barriers averaged 0.9 eV. Three slower ones hadn't ended, and neither search can find a mechanism that wasn't among its routes.", "On our structures, mostly of non-metals, VASP's single points repeated 133 of r²SCAN+rVV10's barriers to 0.008 eV on average (1% of their mean size), and 159 reaction energies to 0.012 eV (1%). A finer k-mesh moved such values by under 0.01 eV on average (under 1%), and by 0.17 eV at most.", "Energies are electronic ones, extrapolated to no smearing, with no zero-point, thermal or entropy terms and no spin–orbit coupling. They hold for this slab and coverage, and the slab's size wasn't varied for this case."], "reacting_bonds": {"site_and_mechanism": "with the molecule's Al brought to a Ru atom bonded to nine Ru, and its C to a Ru atom bonded to nine Ru", "bonds_to_break": ["Al65–C66"], "pairs_that_the_search_drew_together": ["Al65–Ru51", "C66–Ru56"]}, "outcome": "No barrier was found along this path. DFT followed it downhill to the reacted state. It starts 0.67 eV below the reactants apart, with the gas's nearest atom 3.4 Å from one of the surface's.", "values": [{"quantity": "barrier from the path's start to its end", "definition": "No saddle was found, in r²SCAN+rVV10. The other methods didn't test that.", "eV": {"r²SCAN+rVV10": 0.0}}, {"quantity": "reaction energy", "definition": "The energy of the path's end less that of the reactants apart. It's negative where the step releases energy. The product is the minimum in which this path ends, and may not be the lowest.", "eV": {"r²SCAN+rVV10": -2.88, "rev-vdW-DF2": -2.41, "RPBE": -0.48}, "agreement": "The slab's 2 methods with dispersion agree on the sign, and span 0.47 eV, or 16% of r²SCAN+rVV10's value. RPBE, without dispersion, has the same sign as r²SCAN+rVV10."}, {"quantity": "reaction energy to the lowest product found", "definition": "The same equation's energy, to the lowest product of a separate search over sites and conformers, which a learned potential proposed and DFT relaxed. No path to that product was calculated. This case's series take this value. Its route or site, before it relaxed: with the molecule's Al brought to a Ru atom bonded to nine Ru, and its C to a Ru atom bonded to nine Ru. In it Al65 is bonded to O77, C66, Ru60, Ru57 and Ru56; C70 is bonded to H71, H73, H72, Ru50, Ru55 and Ru51.", "eV": {"r²SCAN+rVV10": -3.17, "rev-vdW-DF2": -2.72, "RPBE": -0.86}, "agreement": "The slab's 2 methods with dispersion agree on the sign, and span 0.45 eV, or 14% of r²SCAN+rVV10's value. RPBE, without dispersion, has the same sign as r²SCAN+rVV10."}], "states": {"about": "All of these are r²SCAN+rVV10's, unless a key names another method. An atom's number is its place in the cell, and a bonded neighbour is any atom within about 1.3 times the sum of the covalent radii, which at a saddle can be a mere contact. Energies count from the surface before the step, with any arriving gas far away. Where a molecule has no bound empty level, its LUMO is a state of its box. A d band's centre is taken from 10 eV below the Fermi level to 5 eV above. The dipole is the whole cell's, and is positive where its positive end is on top.", "in_order": [{"state": "the surface before the step", "is": "a minimum", "bonded_neighbours_Å": {"Ru51": "9 Ru at 2.57 to 2.70", "Ru56": "9 Ru at 2.57 to 2.70"}, "bader_charges_e": {"Ru51": -0.06, "Ru56": -0.06}, "work_function_eV": 5.15, "d_band_centres_from_the_fermi_level_eV": {"Ru51": -1.65, "Ru56": -1.65}, "dipole_e_Å": 0.02}, {"state": "the arriving gas", "is": "a molecule of AlC₅H₁₃O", "lengths_Å": {"Al65–C66": 1.94}, "bonded_neighbours_Å": {"Al65": "O77 1.70, C66 1.94, C70 1.95", "C66": "H68 1.09, H69 1.09, H67 1.09, Al65 1.94"}, "bader_charges_e": {"Al65": 2.4, "C66": -0.76}, "homo_lumo_gap_eV": {"r²SCAN+rVV10": 5.97}}, {"state": "the path's start", "is": "no minimum, but the point from which DFT's free relaxation began, as the potential's search placed it", "energy_eV": -0.67, "lengths_Å": {"Al65–C66": 1.95, "Al65–Ru51": 4.11, "C66–Ru56": 3.75}}, {"state": "the path's end", "is": "a minimum", "energy_eV": -2.88, "lengths_Å": {"Al65–C66": 3.31, "Al65–Ru51": 2.79, "C66–Ru56": 2.2}, "bonded_neighbours_Å": {"Ru51": "O77 2.24, 9 Ru at 2.60 to 2.78, Al65 2.79", "Ru56": "C66 2.20, 9 Ru at 2.60 to 2.81, Al65 2.78", "Al65": "O77 1.79, C70 1.96, Ru55 2.45, Ru56 2.78, Ru51 2.79", "C66": "H67 1.10, H68 1.14, H69 1.14, Ru56 2.20, Ru57 2.32, Ru53 2.33"}, "bader_charges_e": {"Ru51": 0.1, "Ru56": -0.07, "Al65": 2.21, "C66": -0.39, "sum over the atoms from the gas": 0.31}, "work_function_eV": 4.09, "dipole_e_Å": 0.6, "other_bonds_since_the_reactants": "Ru51–O77, Ru53–C66, Ru55–Al65, Ru56–Al65, Ru57–C66 and Ru57–H69 formed"}]}, "structures": {"about": "Positions in Å of the reacting groups and the atoms that hold them, with the vacuum along +z. The slab is periodic in its plane, so two bonded atoms may be printed a cell apart. The minima and saddles are r²SCAN+rVV10's.", "the path's start": "Ru51 -1.35 5.46 12.31; Ru53 -1.35 10.13 12.31; Ru55 1.34 5.45 12.31; Ru56 -0.01 7.78 12.32; Ru57 1.35 10.12 12.31; Al65 -0.60 6.68 16.17; C66 -0.01 8.53 15.99; H67 0.15 8.94 17.00; H68 -0.75 9.18 15.51; H69 0.93 8.64 15.45; C70 0.56 5.13 16.32; H71 1.62 5.37 16.18; H72 0.31 4.32 15.62; H73 0.45 4.71 17.33; C74 -3.10 7.76 18.40; C75 -3.25 7.31 16.95; C76 -4.60 6.64 16.72; O77 -2.22 6.40 16.61; H78 -3.88 8.47 18.68; H79 -2.13 8.24 18.55; H80 -3.16 6.90 19.06; H81 -3.19 8.20 16.30; H82 -4.69 6.31 15.68; H83 -4.69 5.76 17.36; H84 -5.42 7.33 16.94", "the path's end": "Ru51 -1.38 5.46 12.36; Ru53 -1.36 10.11 12.32; Ru55 1.39 5.42 12.29; Ru56 0.01 7.87 12.37; Ru57 1.35 10.13 12.32; Al65 0.39 6.06 14.44; C66 0.01 9.32 14.03; H67 0.05 8.64 14.89; H68 -0.89 9.97 14.28; H69 0.91 10.00 14.25; C70 1.39 6.38 16.09; H71 2.30 6.95 15.85; H72 1.73 5.42 16.49; H73 0.86 6.90 16.89; C74 -2.01 7.01 16.55; C75 -2.42 6.41 15.22; C76 -3.61 5.49 15.38; O77 -1.36 5.69 14.59; H78 -2.87 7.48 17.01; H79 -1.23 7.76 16.42; H80 -1.63 6.23 17.21; H81 -2.72 7.25 14.54; H82 -3.86 4.97 14.43; H83 -3.39 4.69 16.09; H84 -4.50 6.04 15.70"}, "run_times": ["search for the step's paths with the learned potential PET-MAD and D3(BJ) (84 atoms): 2,597 s on 16 vCPUs (AMD EPYC).", "first guesses at the step's saddles with the learned potential PET-MAD and D3(BJ) (84 atoms): 420 s on 16 vCPUs (AMD EPYC).", "searches for saddles and their ends with a learned potential, and not DFT, 3 runs (84 atoms): 42 to 240 s each on one shared H100.", "turning groups about their bonds, with no energies: 2 s on 4 vCPUs (AMD EPYC).", "relaxations with a learned potential, and not DFT, 2 runs (84 atoms): 32 to 47 s each on one shared H100.", "checks of the proposed structures with the learned potential PET-MAD and D3(BJ), 2 runs (84 atoms): 22 to 94 s each on 8 vCPUs (AMD EPYC).", "r²SCAN+rVV10 relaxation in our DFT code, with the learned potential PET-MAD choosing the steps, 8 runs (64 to 84 atoms): 85 to 3,270 s each on 16 vCPUs (AMD EPYC, Intel Xeon).", "r²SCAN+rVV10 single point in our DFT code, with a search for lower electronic states, 10 runs (64 to 84 atoms): 482 to 4,960 s each on 16 vCPUs (AMD EPYC, Intel Xeon, Intel Xeon Platinum 8488C).", "r²SCAN+rVV10 relaxation of a molecule in our DFT code, with the learned potential PET-MAD choosing the steps (20 atoms): 46 s on 8 vCPUs (AMD EPYC).", "r²SCAN+rVV10 single point of a molecule in our DFT code, with a search for lower electronic states (20 atoms): 35 s on 8 vCPUs (AMD EPYC).", "r²SCAN+rVV10 search for saddles and their ends in our DFT code, with the learned potential PET-MAD choosing the steps (84 atoms): 767 s on 16 vCPUs (AMD EPYC).", "search for the lowest product with the learned potential PET-MAD and D3(BJ) (84 atoms): 273 s on 16 vCPUs (Intel Xeon).", "rev-vdW-DF2 single point in our DFT code, with a search for lower electronic states, 3 runs (64 to 84 atoms): 359 to 710 s each on 16 vCPUs (AMD EPYC, Intel Xeon).", "RPBE single point in our DFT code, with a search for lower electronic states, 3 runs (64 to 84 atoms): 368 to 1,105 s each on 16 vCPUs (AMD EPYC, Intel Xeon).", "rev-vdW-DF2 single point of a molecule in our DFT code, with a search for lower electronic states (20 atoms): 29 s on 8 vCPUs (AMD EPYC).", "RPBE single point of a molecule in our DFT code, with a search for lower electronic states (20 atoms): 18 s on 8 vCPUs (AMD EPYC).", "r²SCAN+rVV10 force constants by finite differences in our DFT code, 2 runs (64 to 84 atoms): 351 to 4,094 s each on 16 vCPUs (AMD EPYC, Intel Xeon).", "r²SCAN+rVV10 force constants by finite differences in our DFT code (20 atoms): 292 s on 8 vCPUs (AMD EPYC)."]}